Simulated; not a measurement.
{"formula": "CsCl3", "space_group": "R-3m", "property": "spin–orbit splittings at the band edges", "method": {"name": "r²SCAN with spin–orbit coupling", "program": "dft", "known_error": "In our tests on 11 semiconductors with no atom heavier than tellurium, r²SCAN's split-off energies were typically 5% under the measured ones (in Carrier and Wei, arXiv:cond-mat/0403409), while its gaps are usually too narrow, and its spin splittings have had only one test against measurement (Sakano et al., arXiv:1205.3005)."}, "notes": ["The bands, and so the gap, were made self-consistent with spin–orbit coupling, with no atom moved.", "The crystal has an inversion, which with time reversal keeps every level twofold, so no band's spins are split.", "Coordinates of k are in the reciprocal axes of the conventional cell.", "The remaining notes are on the crystal's structure and ground state.", "DFT overbinds the Cl₃⁻ ion. In our test of the free ion, Cl⁻ and Cl₂ bind by 1.07 eV in CCSD(T), but by 1.50 in r²SCAN and 1.29 in HSE06. So a crystal that holds it can seem more stable than it is, by about that difference for each ion. In our tests on three salts of Br₃⁻ and I₃⁻, which are measured from the solid halogens, r²SCAN and HSE06 differed by under 0.1 eV, against 0.6 to 0.7 for those of F₃⁻.", "The gap of a halide in r²SCAN+rVV10 is typically 25 to 35% too narrow, by our tests."], "values": {"r²SCAN_gap_without_the_coupling_eV": 2.78, "r²SCAN_gap_with_the_coupling_eV": 2.78, "valence_top_at": "zone-boundary point k = (0, 0.5, 1)", "conduction_bottom_at": "near k = (0.02, 0, 0.58)", "valence_spin_splitting_meV": 0, "valence_spin_splitting_coefficient_α_eV_Å": 0, "conduction_spin_splitting_meV": 0, "conduction_spin_splitting_coefficient_α_eV_Å": 0}, "structure": {"cell": {"a": 6.096, "c": 11.419}, "sites": [["Cs", "3a", 0, 0, 0], ["Cl", "3b", 0, 0, 0.5], ["Cl", "6c", 0, 0, 0.2986]], "relaxed_in": "r²SCAN+rVV10", "starting_structure": "a calculated one from the Open Quantum Materials Database"}, "ground_state": {"method": "r²SCAN+rVV10", "program": "dft", "energy_above_hull_meV_per_atom": 0, "magnetic_order": "none"}, "notes_on_the_results": {"notes": ["Without the coupling, neither edge is a threefold level that lies clear of the other bands, so no split-off energy is given.", "The remaining notes are on the crystal's structure and ground state.", "The crystal's relaxation began in space group P-1 with 4 atoms in the primitive cell, and ended within 0.03 Å of the higher symmetry of space group R-3m."]}, "run_times": {"this_property": ["r²SCAN single point, 2 runs (4 atoms): 7 s (80 k-points) and 15 s (324 k-points) on 4 vCPUs (Intel Xeon).", "r²SCAN single point with band energies, 4 runs (4 atoms, 80 k-points): from 9 s (bands at 90 k-points) to 13 s (bands at 279 k-points) on 4 vCPUs (Intel Xeon), summing to 42 s.", "r²SCAN+SOC single point with band energies (4 atoms, 80 k-points, with a search for the band edges over many further k-points): 9 s on 16 vCPUs (Intel Xeon).", "Together these used 6.7 vCPU-minutes."]}}